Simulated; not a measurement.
{"material": "amorphous Ca₀.₆Si₀.₄O₁.₂N₀.₁₃ on 4H-SiC", "family": "amorphous insulators on GaN and silicon carbide", "design": {"channel": "4H-SiC", "host": "Ca", "guest": "Si", "share": 0.4, "nitrogen": 0.1}, "what": "one cell of amorphous Ca₀.₆Si₀.₄O₁.₂N₀.₁₃", "formula": "Ca30N6O61Si20", "method": "Quenched from the melt with the learned potential PET-MAD, which also gave the vibrations, and relaxed with its cell in r²SCAN (our DFT code). The gap with vibrations is from one snapshot, so its difference from the gap at rest is noisy. A gap is at Γ. It passes over one filled level for every 20 anions, and up to as many empty ones that are spread over fewer than ten atoms. The optical permittivity is from r²SCAN in VASP.", "check_against_measurements": {"summary": "Barriers for holes were compared with 18 photoemission values from three groups, mostly of simple oxides on GaN. A change of insulator within one group's values was 0.63 eV off, against 1.03 eV for predicting no change, but among the metal oxides alone it was hardly better than predicting no change. Barriers for electrons failed the same check (1.6 eV off, no better than no change), and oxynitrides, the interface's own dipole and the other properties are unchecked.", "properties": {"barrier for holes": {"bar": "missed, with an error in a change of 0.63 eV, where 0.5 was allowed and predicting no change gives 1.03", "least_change_taken_as_resolved": "0.65 eV"}}, "failed": {"barrier for electrons": "an error in a change of 1.63 eV, against a bar of 0.50 and 1.60 for predicting no change"}}, "known_limit": "Against 12 measured cases on GaN and SiC, ten of this method's conduction edges were within about 0.8 eV, as often high as low. MgO's was about 3 eV too low, and that of an oxide of Al and Ti 1.5 eV too high. So a change in the barrier for electrons between insulators was no better than predicting none.", "caveats": ["By our own rule, a cell is partly crystallised if its cations' strongest Bragg peak is over half a perfect crystal's. Glassy ones have 0.15 to 0.4 of it, and some lie between.", "The hybrid's gaps of these glasses can miss those of real films by about 2 eV either way. Silica's is 9.9 eV against a measured 8.9 (Afanas'ev and Stesmans, 2000), and MgO's barriers on GaN are 2.3 eV for holes and 0.1 for electrons, against a measured 1.2 and 2.8 (Supardan and colleagues, 2019)."], "quench_ps": 14.1, "partly_crystallised": false, "density_g_cm3": 2.662, "optical_permittivity_zz": 2.739, "gap_ev": {"r2scan": 3.625, "hse06": 4.512, "dielectric_dependent_pbe0": 6.207, "dielectric_dependent_pbe0_with_vibrations": 6.146}, "cations": {"Ca": {"anions_around": 5.633, "median_bond_angstrom": 2.381}, "Si": {"anions_around": 4.0, "median_bond_angstrom": 1.648}}, "largest_force_left_ev_angstrom": 0.048, "structure_from_learned_potential": {"lattice_angstrom": [[12.081, 0.0, 0.0], [0.0, 12.081, 0.0], [0.0, 0.0, 12.081]], "sites_fractional": [["O", 0.9674, 0.8289, 0.3846], ["O", 0.8377, 0.8857, 0.0229], ["O", 0.08, 0.5324, 0.7863], ["Si", 0.5155, 0.8734, 0.6314], ["Ca", 0.0225, 0.4172, 0.466], ["O", 0.681, 0.3161, 0.3072], ["O", 0.2261, 0.8409, 0.8123], ["Ca", 0.9846, 0.3609, 0.7864], ["Si", 0.6194, 0.3174, 0.8927], ["Ca", 0.4322, 0.4727, 0.8562], ["O", 0.8502, 0.94, 0.7466], ["Ca", 0.9833, 0.8911, 0.5868], ["Ca", 0.4306, 0.7308, 0.3803], ["O", 0.1201, 0.2304, 0.8619], ["Ca", 0.2345, 0.976, 0.6838], ["O", 0.1942, 0.4491, 0.395], ["Ca", 0.9807, 0.166, 0.3261], ["Si", 0.8045, 0.364, 0.2739], ["Ca", 0.7116, 0.222, 0.6694], ["Ca", 0.3546, 0.9849, 0.0981], ["O", 0.0713, 0.5674, 0.5733], ["O", 0.8906, 0.511, 0.6952], ["O", 0.6295, 0.2569, 0.0146], ["O", 0.7631, 0.9149, 0.4139], ["Ca", 0.4186, 0.8047, 0.8505], ["Ca", 0.7076, 0.6435, 0.2776], ["O", 0.9835, 0.7221, 0.7052], ["N", 0.0686, 0.8163, 0.1895], ["O", 0.826, 0.2985, 0.1559], ["O", 0.5143, 0.2742, 0.8248], ["O", 0.4332, 0.9553, 0.7002], ["Ca", 0.9814, 0.5474, 0.0823], ["O", 0.0333, 0.3545, 0.0963], ["Si", 0.1315, 0.7554, 0.0802], ["Si", 0.5638, 0.8771, 0.1243], ["O", 0.0027, 0.6154, 0.2787], ["Si", 0.7969, 0.7797, 0.0936], ["Ca", 0.4379, 0.108, 0.8141], ["N", 0.9099, 0.0581, 0.4961], ["O", 0.8957, 0.0077, 0.2576], ["O", 0.7907, 0.4918, 0.2382], ["O", 0.712, 0.0403, 0.6009], ["O", 0.1616, 0.8885, 0.5416], ["O", 0.4937, 0.5267, 0.6862], ["Si", 0.2934, 0.3581, 0.3932], ["Ca", 0.2002, 0.6503, 0.8692], ["Si", 0.2571, 0.1397, 0.253], ["O", 0.9042, 0.2139, 0.6741], ["O", 0.2497, 0.7444, 0.3729], ["O", 0.6366, 0.8744, 0.6977], ["N", 0.8418, 0.7832, 0.2337], ["Si", 0.2032, 0.9183, 0.9217], ["Si", 0.7767, 0.0353, 0.4812], ["Ca", 0.2015, 0.7113, 0.5455], ["Si", 0.8613, 0.8977, 0.3209], ["O", 0.044, 0.2262, 0.4934], ["Si", 0.9173, 0.3004, 0.0489], ["O", 0.39, 0.6114, 0.5176], ["O", 0.1307, 0.1036, 0.206], ["O", 0.3874, 0.602, 0.2399], ["O", 0.2959, 0.634, 0.7038], ["Ca", 0.199, 0.596, 0.2829], ["Ca", 0.9961, 0.9901, 0.099], ["O", 0.6004, 0.0053, 0.1371], ["Ca", 0.9394, 0.8161, 0.8686], ["O", 0.2951, 0.0197, 0.9184], ["O", 0.6196, 0.2901, 0.5168], ["O", 0.0463, 0.7171, 0.9803], ["N", 0.9245, 0.169, 0.0018], ["O", 0.8971, 0.3342, 0.3609], ["O", 0.4772, 0.748, 0.6724], ["O", 0.5162, 0.1859, 0.3401], ["Si", 0.9787, 0.1471, 0.5816], ["O", 0.8722, 0.4105, 0.9726], ["Ca", 0.172, 0.9015, 0.3494], ["Ca", 0.4966, 0.2657, 0.1722], ["Ca", 0.1504, 0.2217, 0.0435], ["Si", 0.4753, 0.5072, 0.2679], ["N", 0.2488, 0.2348, 0.3509], ["O", 0.1349, 0.3158, 0.6684], ["Ca", 0.7328, 0.0917, 0.0101], ["Si", 0.2122, 0.2682, 0.771], ["O", 0.2853, 0.165, 0.7202], ["Ca", 0.5028, 0.4411, 0.5155], ["O", 0.5345, 0.4539, 0.1615], ["Ca", 0.2313, 0.4676, 0.6411], ["O", 0.7049, 0.1191, 0.4046], ["O", 0.5092, 0.8824, 0.4991], ["O", 0.4872, 0.8437, 0.2315], ["Ca", 0.2206, 0.1961, 0.5424], ["Si", 0.9803, 0.7449, 0.2683], ["O", 0.3248, 0.1786, 0.1381], ["Ca", 0.509, 0.0002, 0.3457], ["O", 0.6081, 0.4525, 0.9194], ["N", 0.2333, 0.8439, 0.0371], ["Si", 0.0022, 0.5891, 0.6896], ["O", 0.4845, 0.8624, 0.0165], ["O", 0.3169, 0.0216, 0.2899], ["Si", 0.4177, 0.6291, 0.6468], ["O", 0.0663, 0.0701, 0.6529], ["Ca", 0.3742, 0.7025, 0.0873], ["O", 0.6613, 0.7815, 0.1198], ["O", 0.2844, 0.3729, 0.8113], ["O", 0.4076, 0.403, 0.3273], ["Ca", 0.7002, 0.4413, 0.0787], ["O", 0.6762, 0.0642, 0.8135], ["Ca", 0.7665, 0.501, 0.8315], ["Ca", 0.9795, 0.0988, 0.8267], ["O", 0.8184, 0.6569, 0.0436], ["O", 0.0734, 0.9613, 0.9169], ["O", 0.3352, 0.35, 0.5227], ["Si", 0.7228, 0.9756, 0.7248], ["O", 0.3821, 0.6393, 0.9206], ["O", 0.7313, 0.3188, 0.8167], ["O", 0.5615, 0.5615, 0.3575], ["O", 0.189, 0.6337, 0.1026], ["Si", 0.627, 0.2305, 0.3983]]}, "structure_after_r2scan": {"lattice_angstrom": [[12.254, -0.042, 0.14], [-0.042, 11.756, 0.074], [0.14, 0.074, 12.231]], "sites_fractional": [["O", 0.954, 0.8319, 0.3765], ["O", 0.8796, 0.9159, 0.0141], ["O", 0.0672, 0.5278, 0.7934], ["Si", 0.5092, 0.8633, 0.6209], ["Ca", 0.0165, 0.4419, 0.442], ["O", 0.6837, 0.3328, 0.3062], ["O", 0.2398, 0.8237, 0.8113], ["Ca", 0.9331, 0.3593, 0.7955], ["Si", 0.6332, 0.3212, 0.8816], ["Ca", 0.4398, 0.4672, 0.8526], ["O", 0.838, 0.9183, 0.7343], ["Ca", 0.9865, 0.8892, 0.5877], ["Ca", 0.4275, 0.7125, 0.3722], ["O", 0.1852, 0.1905, 0.9279], ["Ca", 0.2413, 0.9612, 0.6801], ["O", 0.1776, 0.4215, 0.35], ["Ca", 0.9867, 0.1754, 0.339], ["Si", 0.8057, 0.3761, 0.263], ["Ca", 0.7029, 0.2272, 0.6678], ["Ca", 0.3543, 0.992, 0.0894], ["O", 0.0599, 0.5546, 0.5822], ["O", 0.8751, 0.539, 0.7164], ["O", 0.6388, 0.2457, 0.9964], ["O", 0.7614, 0.9377, 0.3956], ["Ca", 0.428, 0.8085, 0.8563], ["Ca", 0.6903, 0.657, 0.2824], ["O", 0.0047, 0.7307, 0.7043], ["N", 0.0697, 0.8066, 0.1902], ["O", 0.8214, 0.2995, 0.1505], ["O", 0.5377, 0.2766, 0.8038], ["O", 0.4347, 0.9614, 0.6763], ["Ca", 0.9537, 0.5626, 0.0845], ["O", 0.0202, 0.3755, 0.0976], ["Si", 0.1301, 0.7527, 0.0766], ["Si", 0.5645, 0.882, 0.1311], ["O", 0.9883, 0.6131, 0.292], ["Si", 0.807, 0.8176, 0.0767], ["Ca", 0.4545, 0.105, 0.7971], ["N", 0.9212, 0.0563, 0.4969], ["O", 0.9106, 0.0211, 0.2482], ["O", 0.786, 0.5058, 0.218], ["O", 0.7144, 0.0385, 0.5903], ["O", 0.1637, 0.8797, 0.5402], ["O", 0.4845, 0.519, 0.6823], ["Si", 0.2756, 0.3441, 0.3971], ["Ca", 0.2002, 0.6377, 0.8713], ["Si", 0.26, 0.1298, 0.2663], ["O", 0.8935, 0.2024, 0.6812], ["O", 0.2468, 0.7309, 0.3701], ["O", 0.6286, 0.8637, 0.6829], ["N", 0.8388, 0.7952, 0.2179], ["Si", 0.2196, 0.9102, 0.9138], ["Si", 0.7887, 0.0467, 0.4773], ["Ca", 0.1999, 0.6957, 0.5447], ["Si", 0.8606, 0.9109, 0.3074], ["O", 0.0357, 0.2505, 0.5143], ["Si", 0.9116, 0.3176, 0.0436], ["O", 0.3872, 0.6133, 0.5184], ["O", 0.1349, 0.1163, 0.2138], ["O", 0.3762, 0.5806, 0.2324], ["O", 0.2829, 0.6127, 0.7009], ["Ca", 0.1891, 0.5922, 0.2707], ["Ca", 0.0259, 0.0008, 0.0959], ["O", 0.5312, 0.0127, 0.1611], ["Ca", 0.954, 0.8259, 0.8616], ["O", 0.3311, 0.9917, 0.9034], ["O", 0.6124, 0.2991, 0.5164], ["O", 0.0451, 0.7182, 0.9802], ["N", 0.923, 0.2003, 0.9696], ["O", 0.8998, 0.3495, 0.345], ["O", 0.4583, 0.7449, 0.6782], ["O", 0.5447, 0.1688, 0.3481], ["Si", 0.9747, 0.1494, 0.5885], ["O", 0.858, 0.4338, 0.9802], ["Ca", 0.1675, 0.8912, 0.3533], ["Ca", 0.5141, 0.2186, 0.1718], ["Ca", 0.1731, 0.2738, 0.0838], ["Si", 0.4616, 0.483, 0.2655], ["N", 0.2562, 0.2033, 0.3819], ["O", 0.1152, 0.2822, 0.7453], ["Ca", 0.7617, 0.0911, 0.9679], ["Si", 0.2256, 0.2519, 0.8158], ["O", 0.2927, 0.1642, 0.7335], ["Ca", 0.4799, 0.4341, 0.5154], ["O", 0.5118, 0.416, 0.1624], ["Ca", 0.1956, 0.4467, 0.6778], ["O", 0.7479, 0.1603, 0.416], ["O", 0.5062, 0.859, 0.4902], ["O", 0.5565, 0.8018, 0.2415], ["Ca", 0.2047, 0.196, 0.5709], ["Si", 0.971, 0.7454, 0.2665], ["O", 0.331, 0.1842, 0.16], ["Ca", 0.4947, 0.9888, 0.3507], ["O", 0.6109, 0.4544, 0.9208], ["N", 0.23, 0.8467, 0.0378], ["Si", 0.9971, 0.593, 0.6985], ["O", 0.4794, 0.8412, 0.0399], ["O", 0.3114, 0.0008, 0.2838], ["Si", 0.4052, 0.6207, 0.648], ["O", 0.0687, 0.0701, 0.6496], ["Ca", 0.3687, 0.6863, 0.081], ["O", 0.6878, 0.8823, 0.0782], ["O", 0.2861, 0.3724, 0.8337], ["O", 0.3969, 0.3884, 0.3461], ["Ca", 0.6775, 0.4207, 0.0855], ["O", 0.6689, 0.0543, 0.7979], ["Ca", 0.7634, 0.5494, 0.8603], ["Ca", 0.0282, 0.1231, 0.8309], ["O", 0.8057, 0.6963, 0.0141], ["O", 0.0969, 0.9623, 0.8983], ["O", 0.2882, 0.3662, 0.5293], ["Si", 0.7181, 0.9646, 0.7095], ["O", 0.3841, 0.6356, 0.914], ["O", 0.7452, 0.3337, 0.8093], ["O", 0.5496, 0.5474, 0.3436], ["O", 0.1877, 0.6271, 0.0925], ["Si", 0.641, 0.241, 0.4012]]}, "run_times": ["r²SCAN and HSE06 on the channel's crystal in our DFT code (8 atoms): 8 s on 16 vCPUs (Intel Xeon).", "melt, quench and vibrations of the glass with PET-MAD, 6 runs (117 atoms): 2,469 to 2,604 s each on 4 vCPUs (AMD EPYC).", "r²SCAN relaxation of the glass in our DFT code, 6 runs (117 atoms): 435 to 761 s each on 16 vCPUs (Intel Xeon).", "levels of the glass in our DFT code, once with HSE06 and twice with dielectric-dependent PBE0, 6 runs (117 atoms): 276 to 743 s each on 16 vCPUs (AMD EPYC, Intel Xeon).", "melt and quench of the insulator on the channel with PET-MAD, 10 runs (289 atoms): 979 to 1,492 s each on 16 vCPUs (AMD EPYC, Intel Xeon).", "r²SCAN relaxation of the stack in our DFT code, 10 runs (385 atoms): 269 to 804 s each on 16 vCPUs (AMD EPYC, Intel Xeon)."]}